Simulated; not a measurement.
{"material": "P-6m2 NbN(10-10) on I4/mmm WSi₂(001)", "family": "joints between two conductors", "design": {"substrate": "WSi2", "film": "NbN P-6m2", "fit": 1}, "method": "One abrupt interface between two stoichiometric slabs in vacuum, at 0 K, with the film strained to the substrate. Indices are on the axes of each space group's standard setting. Each crystal was relaxed beforehand in r²SCAN+rVV10 in VASP. The learned potential PET-MAD ranked its faces and endings, and with D3 chose the arrangement, and but for magnetic metals and some other magnets set the film's thinning and inner displacements and each slab's far face, which DFT holds as they are. r²SCAN+rVV10 in our DFT code (PAW, 480 eV, dipole correction) relaxed up to 6 Å on each side of the interface, and the same atoms of each slab alone, for up to three pairs of endings. The values are those of the pair with the highest work of separation less the cost of its two cuts, which is the potential's less what the bare slabs gain in DFT.", "check_against_measurements": {"summary": "The works were compared with published values for 30 pairs. The 6 pairs of solid elements, whose values rest on estimated surface energies, were 0.27 J/m² off (root mean square), but the 24 of a metal on a carbide, nitride or boride, mostly measured as liquid drops and then raised by 28% (the median by which the solid metals' calculated surface energies exceed their liquids' measured surface tensions), were 1.3 J/m² too high on average, and their differences hardly beat predicting none (1.15 against 1.26 J/m²). The work functions of 41 faces, nearly all of elements, were 0.31 eV off, and 0.11 eV too low on average. Works between other compounds, and the distance, are unchecked. About a fifth of the library was added after this comparison: most of its magnets, ordered alloys and semimetals, every crystal of over 24 atoms, and those with Pr, Nd or a noble gas.", "properties": {"work of separation": {"bar": "missed, with an error in a change of 1.18 J/m², against a bar of 0.45 and 1.44 for predicting no change", "least_change_taken_as_resolved": "1.45 J/m²"}, "contact potential": {"bar": "missed, with an error in a change of 0.41 eV, against a bar of 0.30 and 0.82 for predicting no change", "least_change_taken_as_resolved": "0.45 eV"}}}, "warnings": ["Nothing tests how far the two crystals would react in time, or whether this interface could be grown. Other faces, endings or oxygen contents can give very different values."], "substrate": {"formula": "WSi2", "space_group": "I4/mmm", "lattice_lengths_A": [3.204, 3.204, 7.795], "face": "(001)", "cells_in_the_ending": 1, "outer_planes_before_relaxing": "Si, W at 1.3 Å, Si at 2.6 Å", "on_the_relaxed_bare_face": "each element's outermost atom lies at a depth of 0.0 Å for Si and 1.2 Å for W", "bare_work_function_eV": 4.63}, "film": {"formula": "NbN", "space_group": "P-6m2", "lattice_lengths_A": [2.948, 2.948, 2.873], "face": "(10-10)", "cells_in_the_ending": 1, "outer_planes_before_relaxing": "N, Nb at 0.9 Å, N at 2.6 Å", "on_the_relaxed_bare_face": "each element's outermost atom lies at a depth of 0.0 Å for N and 0.6 Å for Nb", "note": "The lattice lengths are the unstrained crystal's, and the bare levels the strained film's.", "bare_work_function_eV": 5.65}, "fit": "5 cells of NbN(10-10) on 4 of WSi₂(001), with [2-423] along [100], in 41.1 Å² and 86 atoms; the film is strained by −0.3% and −2.8% in the plane and +0.9% along its normal", "values": {"work_of_separation_J_per_m2": 2.21, "shortest_distance_across_A": 1.85, "contact_potential_eV": 1.02}, "standard_errors": {}, "definitions": {"work_of_separation_J_per_m2": "The energy to part the interface into two relaxed slabs, with the film still strained.", "shortest_distance_across_A": "The shortest distance between an atom of the substrate and one of the film.", "contact_potential_eV": "The film's work function less the substrate's, on the bare faces that join."}, "search": ["the learned potential PET-MAD, with D3's dispersion, relaxed 32 placings, and has a work of separation of 2.18 J/m² for this one", "WSi₂ ends, before relaxing and in one cell of its face, in Si, W at 1.3 Å, Si at 2.6 Å", "NbN ends, before relaxing and in one cell of its face, in N, Nb at 0.9 Å, N at 2.6 Å"], "other_endings": [], "bonding": "shortest distance across 1.85 Å (N–Si, the film's atom first); contacts within 1.17 times their covalent radii and 0.7 Å of both atoms' shortest: N–Si 9.7 per nm² at 1.85–1.86 Å", "structure": {"cell_A": [[6.407, 0.0, 0.0], [0.0, 6.407, 0.0], [0.0, 0.0, 38.4]], "symbols": "Si W Si Si W Si Si W Si Si W Si Si W Si Si W Si Si W Si Si W Si Si W Si Si W Si Si W Si Si W Si Nb N Nb N Nb N Nb N Nb N Nb N Nb N Nb N Nb N Nb N Nb N Nb N Nb N Nb N Nb N Nb N Nb N Nb N Nb N Nb N Nb N Nb N Nb N Nb N Nb N", "substrate_atoms": 36, "positions_from_the_learned_potential_A": [[1.61, 1.6, 7.62], [0.0, 6.41, 8.9], [1.61, 1.6, 10.15], [0.0, 6.41, 11.45], [1.6, 1.6, 12.74], [0.0, 0.0, 14.04], [1.59, 1.62, 15.36], [0.0, 0.0, 16.55], [1.58, 1.35, 17.96], [1.61, 4.8, 7.62], [0.0, 3.2, 8.9], [1.61, 4.8, 10.15], [0.0, 3.2, 11.45], [1.6, 4.81, 12.74], [0.0, 3.2, 14.07], [1.58, 4.8, 15.36], [6.41, 3.2, 16.71], [1.87, 4.77, 17.97], [4.81, 1.6, 7.62], [3.21, 6.41, 8.9], [4.81, 1.6, 10.15], [3.2, 6.41, 11.45], [4.81, 1.6, 12.74], [3.21, 0.0, 14.03], [4.83, 1.61, 15.36], [3.21, 6.41, 16.57], [4.55, 1.63, 17.96], [4.81, 4.8, 7.62], [3.21, 3.2, 8.9], [4.81, 4.8, 10.15], [3.2, 3.2, 11.45], [4.81, 4.81, 12.74], [3.2, 3.2, 14.04], [4.82, 4.78, 15.36], [3.2, 3.2, 16.55], [4.84, 5.06, 17.96], [3.21, 0.01, 30.78], [3.85, 1.93, 29.89], [4.49, 0.64, 28.21], [5.13, 2.57, 27.34], [3.21, 0.0, 25.62], [3.86, 1.93, 24.76], [4.49, 0.64, 23.04], [5.14, 2.56, 22.2], [5.8, 1.29, 20.49], [3.94, 1.9, 19.68], [0.65, 5.13, 30.78], [1.29, 0.64, 29.89], [1.93, 5.77, 28.21], [2.57, 1.28, 27.34], [0.65, 5.13, 25.62], [1.29, 0.64, 24.76], [1.93, 5.77, 23.04], [2.58, 1.28, 22.17], [3.21, 0.0, 20.43], [1.32, 0.73, 19.68], [4.49, 3.85, 30.78], [5.13, 5.77, 29.89], [5.77, 4.49, 28.21], [0.01, 0.0, 27.34], [4.49, 3.85, 25.62], [5.14, 5.77, 24.76], [5.77, 4.49, 23.05], [0.01, 0.0, 22.18], [0.62, 5.12, 20.49], [5.11, 5.68, 19.68], [1.93, 2.57, 30.78], [2.57, 4.49, 29.89], [3.21, 3.21, 28.21], [3.85, 5.13, 27.34], [1.93, 2.57, 25.62], [2.57, 4.49, 24.76], [3.21, 3.2, 23.05], [3.85, 5.13, 22.17], [4.5, 3.82, 20.5], [2.48, 4.51, 19.68], [5.78, 1.29, 30.78], [0.01, 3.21, 29.89], [0.65, 1.92, 28.21], [1.29, 3.85, 27.34], [5.77, 1.29, 25.62], [0.01, 3.21, 24.76], [0.65, 1.92, 23.05], [1.29, 3.86, 22.2], [1.93, 2.59, 20.5], [0.01, 3.2, 19.73]], "relaxed_positions_A": [[1.61, 1.6, 7.62], [0.0, 6.41, 8.9], [1.61, 1.6, 10.15], [0.0, 6.41, 11.45], [1.6, 1.6, 12.74], [0.0, -0.0, 14.05], [1.61, 1.65, 15.35], [0.0, 0.0, 16.61], [1.6, 1.37, 17.96], [1.61, 4.8, 7.62], [0.0, 3.2, 8.9], [1.61, 4.8, 10.15], [0.0, 3.2, 11.45], [1.6, 4.81, 12.74], [0.0, 3.2, 14.06], [1.56, 4.81, 15.36], [6.41, 3.2, 16.7], [1.87, 4.79, 17.97], [4.81, 1.6, 7.62], [3.21, 6.41, 8.9], [4.81, 1.6, 10.15], [3.2, 6.41, 11.45], [4.81, 1.6, 12.74], [3.2, 0.0, 14.03], [4.85, 1.6, 15.36], [3.21, 6.41, 16.59], [4.54, 1.62, 17.96], [4.81, 4.8, 7.62], [3.21, 3.2, 8.9], [4.81, 4.8, 10.15], [3.2, 3.2, 11.45], [4.81, 4.81, 12.74], [3.2, 3.2, 14.05], [4.8, 4.76, 15.35], [3.2, 3.2, 16.6], [4.81, 5.04, 17.96], [3.21, 0.0, 30.78], [3.85, 1.92, 29.9], [4.49, 0.64, 28.21], [5.13, 2.56, 27.34], [3.21, 0.0, 25.63], [3.85, 1.92, 24.76], [4.49, 0.64, 23.05], [5.13, 2.56, 22.21], [5.8, 1.29, 20.49], [3.94, 1.89, 19.69], [0.65, 5.13, 30.78], [1.29, 0.64, 29.9], [1.93, 5.77, 28.21], [2.57, 1.28, 27.34], [0.65, 5.13, 25.63], [1.29, 0.64, 24.76], [1.93, 5.77, 23.05], [2.58, 1.28, 22.17], [3.21, 0.0, 20.44], [1.32, 0.74, 19.69], [4.49, 3.85, 30.78], [5.13, 5.77, 29.9], [5.77, 4.49, 28.21], [0.01, 0.0, 27.34], [4.49, 3.85, 25.63], [5.14, 5.77, 24.76], [5.77, 4.49, 23.06], [0.01, 0.0, 22.18], [0.62, 5.12, 20.49], [5.11, 5.67, 19.69], [1.93, 2.57, 30.78], [2.57, 4.49, 29.9], [3.21, 3.2, 28.21], [3.85, 5.13, 27.34], [1.93, 2.56, 25.63], [2.57, 4.49, 24.76], [3.21, 3.21, 23.06], [3.85, 5.13, 22.17], [4.5, 3.82, 20.5], [2.48, 4.52, 19.69], [5.77, 1.29, 30.78], [0.01, 3.21, 29.9], [0.65, 1.92, 28.21], [1.29, 3.85, 27.34], [5.77, 1.28, 25.63], [0.01, 3.21, 24.76], [0.65, 1.93, 23.06], [1.29, 3.86, 22.21], [1.93, 2.59, 20.5], [0.01, 3.21, 19.84]], "largest_force_eV_per_A": 0.044}, "run_times": ["structure search with the learned potential PET-MAD and D3 (86 atoms): 128 s on 16 vCPUs (Intel Xeon).", "r²SCAN+rVV10 relaxation of a slab in our DFT code, 3 runs (36 to 86 atoms): 33 to 234 s each on 16 vCPUs (AMD EPYC).", "r²SCAN+rVV10 single point of a slab in our DFT code, 3 runs (36 to 86 atoms): 21 to 126 s each on 16 vCPUs (AMD EPYC)."]}